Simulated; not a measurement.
{"formula": "Li2CN2", "space_group": "I4/mmm", "property": "point defect", "of": {"defect": "Cu on Li's site"}, "method": {"name": "HSE06 supercell at one k-point, with the atoms held where r²SCAN left them after a search in PBEsol, and corrected for its size", "program": "VASP 6.6.1, with our DFT code for the band gap and the permittivities, and pydefect 0.10.1 for the correction", "known_error": "Twelve levels of V to Ni in five semiconductors, none an oxide or halide, lay 0.2 eV too near the valence band on average and up to 0.75; it binds localised holes less deeply than our study in r²SCAN, by up to 2 eV in the widest gaps."}, "notes": ["Charges from +2 to −2 were calculated, in a supercell of 80 atoms whose images lie 10.3 Å apart. There, at one mean-value k-point, away from Γ, VASP relaxed 16 defect structures with PBEsol, and then, with r²SCAN, the best at each charge that the defect held. A relaxation stops, often at its first step in the second functional, once it is predicted to gain under 4 meV more in the first or 8 meV in the second, and that gain is counted. One that runs out of steps may have up to 50 meV left. The size correction (after Kumagai and Oba) uses a static permittivity of 4.0 to 7.0 by axis.", "Where Cu has a partly filled d or f shell, its levels are less sure, since its structures and spins come from semilocal functionals, and a hybrid too can misplace such a shell.", "An electron that might trap itself beside it wasn't sought. Only the nearest neighbours are listed, so longer bonds may be left out.", "The remaining notes are on the crystal's structure and ground state.", "The gap in r²SCAN is typically 20 to 30% too narrow, by our tests."], "caution": "Some of these results are doubtful; see the notes after them.", "values": {"host_band_gap_eV": 4.89, "stable_charges": [1, 0], "transition_levels": [{"charges": "+1/0", "above_valence_band_eV": 0.73, "below_conduction_band_eV": 4.16}]}, "structure": {"cell": {"a": 3.656, "c": 8.705}, "sites": [["Li", "4d", 0, 0.5, 0.25], ["C", "2a", 0, 0, 0], ["N", "4e", 0, 0, 0.141]], "relaxed_in": "r²SCAN", "starting_structure": "a measured one from the Crystallography Open Database"}, "ground_state": {"method": "r²SCAN", "program": "our DFT code", "energy_above_hull_meV_per_atom": 0, "magnetic_order": "none"}, "notes_on_the_results": {"notes": ["VASP then ran HSE06 on three of the defect's structures and on the perfect cell, with the atoms held. Those are the states that were stable in r²SCAN or might become so, with any other spin that lay lowest in PBEsol but that neither of the two could hold, and the hybrid hasn't tested any other charge. The valence-band top is the perfect cell's highest level, moved by r²SCAN's step from its k-point to the true top, and the gap of 4.9 eV is HSE06's by our DFT code.", "As the Fermi level rises through the gap, the defect's charge goes from +1 to 0. (+1/0) lies 0.73 eV above the valence-band top and 4.16 eV below the conduction-band bottom. No negative state was found to be stable in the gap (though the crossing (0/−2) lies only 0.37 eV inside the conduction band).", "Counting from the valence-band top, the study from r²SCAN's energies, in the same gap, has (+1/0) at 1.87 eV. That study's energy at a charge of +1 isn't plain r²SCAN's, whose self-interaction tends to spread a carrier. The trapped hole's energy is taken from its orbital, as calculated in the same structure without that carrier.", "At a charge of 0, it has 4 N at 2.09 Å, where Li had 4 N at 2.06 Å. At a charge of +1, with one unpaired electron and 78% of the atoms' spin on one Cu, it has 4 N at 2.03 Å, where Li had 4 N at 2.06 Å.", "With self-interaction taken out, the study in r²SCAN traps a hole 1.87 eV from the valence-band top, at a charge of +1. Methods can differ by half an eV or more on such a carrier, even on one structure.", "HSE06 often makes so wide a gap too narrow, by a few tenths of an eV or, in the widest, by over 2 eV, so levels may lie further from one edge or both than is given, and one just inside the true gap may be missed.", "The remaining notes are on the crystal's structure and ground state.", "Learned potentials relaxed some other structures of this formula and put them higher, and DFT didn't calculate them, so one may still be lower."]}, "run_times": {"this_property": ["Our DFT code, r²SCAN single point (5 atoms, 147 k-points): 4 s on 4 vCPUs (AMD EPYC).", "Our DFT code, HSE06 single point with band energies (5 atoms, 75 k-points, bands at 1 k-point): 4 s on 16 vCPUs (AMD EPYC).", "Our DFT code, r²SCAN single point with band energies (5 atoms, 432 k-points, bands at 4 k-points): 5 s on 4 vCPUs (AMD EPYC).", "Our DFT code, r²SCAN DFPT Γ-point phonons, permittivity and Born charges with their ground state (5 atoms, 147 k-points, further k-points of its own for the field's response): 12 s on 4 vCPUs (AMD EPYC).", "pydefect, finite-size charge corrections, 21 runs: 2 to 4 s each on 4 vCPUs, summing to 64 s.", "Its runs, timed or not, include those on the perfect crystal, and the semilocal search for the defect's structures."]}}